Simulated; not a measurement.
{"formula": "Ba2AcPuO6", "space_group": "P2_1/c", "property": "refractive index and optical absorption", "method": {"name": "r²SCAN by independent particles, moved to HSE06's gap, without excitons, local fields, phonons or spin–orbit coupling", "program": "dft", "known_error": "We have no test on magnets, and in our tests on 54 other crystals with direct gaps over 1.2 eV, it missed the refractive index measured below the gap by 3% on average."}, "notes": ["Spin–orbit coupling, which is left out, splits a partly filled f shell, and may change the gap and this spectrum markedly.", "The onsets share the error of HSE06's gap. We have no test on such magnets, and in our tests on four magnetic dioxides of actinides HSE06 missed the measured gap by 0.3 eV on average.", "The remaining notes are on the crystal's structure and ground state.", "A partly filled 5f shell has several states in r²SCAN, and a calculation can end in one that is up to 0.1 eV per atom above the lowest, with another gap and another ranking of the magnetic orders.", "r²SCAN puts the filled 5f levels of plutonium too high and the empty ones too low, so the real gap may be much wider than r²SCAN's, as it was by 1.5 to 2 eV in our tests of three dioxides.", "r²SCAN can choose the wrong magnetic order, or give one to a crystal that really has none."], "caution": "Some of these results are doubtful; see the notes after them.", "values": {"refractive_index_at_long_wavelengths": 1.99, "electronic_permittivity": 3.96, "refractive_index_at_589_nm": 2.03, "refractive_index_at_589_nm_by_polarisation": {"nearly perpendicular to the ab plane": 2.02, "along b": 2.03, "at 4° from a": 2.04}, "birefringence_at_long_wavelengths": 0.018, "birefringence_at_589_nm": 0.019, "abbe_number": 33, "onset_of_direct_absorption_at_1_per_μm_eV": 4.06, "onset_above_band_gap_eV": 0.79, "onset_of_direct_absorption_at_10_per_μm_eV": 5.02, "direct_absorption_at_589_nm_per_μm": 0, "efficiency_of_an_ideal_solar_cell_0.5_μm_thick_by_direct_absorption_percent": 0.3}, "structure": {"cell": {"a": 6.32, "b": 6.367, "c": 10.917, "beta": 124.94}, "sites": [["Ba", "4e", 0.2597, 0.0323, 0.7498], ["Ac", "2a", 0, 0, 0], ["Pu", "2d", 0.5, 0, 0.5], ["O", "4e", 0.1771, 0.0309, 0.2698], ["O", "4e", 0.279, 0.6955, 0.0472], ["O", "4e", 0.3612, 0.2297, 0.0537]], "relaxed_in": "r²SCAN", "starting_structure": "a calculated one from the Alexandria database"}, "ground_state": {"method": "r²SCAN", "program": "dft", "energy_above_hull_meV_per_atom": 0, "magnetic_order": "antiferromagnetic"}, "notes_on_the_results": {"notes": ["Every transition is moved up by 1.83 eV, which makes the least direct gap 3.27 eV, as in HSE06. That is also its band gap.", "The transition across r²SCAN's least direct gap is forbidden or nearly so: its Kane energy 2|p|²/m is under 0.01 eV. The first transition at that point whose mean Kane energy is 1 eV or more lies 2.98 eV higher.", "Direct absorption that is under 1 per μm, but can still matter in a thick piece, begins at the least direct gap of 3.27 eV.", "Some polarisation reaches 1 per μm at 3.99 eV, and each has done so by 4.34 eV. But they don't all reach it at once until 4.81 eV.", "Up to 10 eV, the mean ε₂, smoothed by 0.1 eV, has peaks of 2.2 at 5.4 eV, 4.3 at 6.7 eV and 5.2 at 9.2 eV.", "The shift exceeds the gap that it corrects, so the strength of the absorption near the edge is uncertain. Where that absorption is strong, the index is uncertain too, even at long wavelengths. In a magnet one shift for all transitions is crude, and those within an ion's own shell, which colour many such crystals, are missing. With Pu, spin–orbit coupling could lower the edge by anything from almost nothing to about 1.2 eV, and no value from this spectrum is corrected for that. If p, d or f levels of Pu form a band edge, spin–orbit coupling mixes them, which can brighten a weak or forbidden transition, though not one that parity forbids, and can shrink the spread between polarisations. r²SCAN misplaces the f levels of Pu, so the transitions from or to them are unreliable.", "The remaining notes are on the crystal's structure and ground state.", "The ground state's moments on plutonium are the spins alone, without the orbital moments that spin–orbit coupling brings. The real moments on plutonium, and their order, may be quite different, or they may vanish."]}, "run_times": {"this_property": ["HSE06 single point with band energies (40 atoms, 9 k-points, bands at 3 k-points, spin-polarised): 37 min on 32 vCPUs (Intel Xeon).", "PBEsol+U single point (40 atoms, 9 k-points, spin-polarised): 1.9 min on 4 vCPUs (Intel Xeon).", "PBEsol+U search for the lowest filling of the orbitals, with its SCF unconverged (40 atoms, 9 k-points, spin-polarised, light settings): 6.0 min on 4 vCPUs (Intel Xeon).", "HSE06 single point with band energies, with its SCF unconverged, 2 runs (40 atoms, 9 k-points, bands at 3 k-points, spin-polarised): 5.5 to 11 min each on 32 vCPUs (Intel Xeon).", "r²SCAN single point with independent-particle optics, 2 runs (40 atoms, 54 k-points, spin-polarised): 5.0 min (1 k-point for the optics, 190 empty bands) and 2.1 h (278 empty bands, k·p interpolation between the k-points) on 16 vCPUs (Intel Xeon).", "Together these used 65 vCPU-hours."]}}